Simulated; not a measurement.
{"formula": "Sr2TiMoO6", "space_group": "P2_1/c", "property": "electric field gradients and quadrupole couplings", "method": {"name": "r²SCAN+U (U = 1.4 eV on Ti and 2.7 eV on Mo)", "program": "dft", "known_error": "In our tests on 74 crystals, none a known magnet or with a U, 83 quadrupole couplings lay typically 10% from the measured ones, but small ones can be far off, and in four salts with nearly degenerate d orbitals Fe's Mössbauer splittings were mostly 1.6 to 3 times too large."}, "notes": ["The gradients are for atoms at rest. Vzz is the tensor's principal value of largest size. A coupling is the size of eQVzz/h, for the isotope's tabulated quadrupole moment Q (Stone, IAEA, INDC(NDS)-0833, 2021). A site's number counts its element's sites in the structure's order.", "The remaining notes are on the crystal's structure and ground state.", "The crystal's structure is within 0.1 Å of space group C2/m.", "The gap in r²SCAN+U may be too narrow, but a U on Mo or W can also open a gap in a crystal that is really a metal.", "r²SCAN+U can choose the wrong magnetic order, or give one to a crystal that really has none."], "caution": "Some of these results are doubtful; see the notes after them.", "structure": {"cell": {"a": 5.641, "b": 5.606, "c": 9.652, "beta": 125.65}, "sites": [["Sr", "4e", 0.2472, 0.0027, 0.7498], ["Ti", "2a", 0, 0, 0], ["Mo", "2d", 0.5, 0, 0.5], ["O", "4e", 0.2119, 0.2545, 0.475], ["O", "4e", 0.2288, 0.746, 0.4764], ["O", "4e", 0.2943, 0.0009, 0.2482]], "relaxed_in": "r²SCAN+U (U = 1.4 eV on Ti and 2.7 eV on Mo)", "starting_structure": "a calculated one from the Alexandria database"}, "values": {"sites": {"Sr": {"Vzz_1e21_V_per_m2": -1.81, "asymmetry": 0.23, "isotope": "87Sr", "quadrupole_coupling_size_MHz": 13.4, "highest_NQR_line_MHz": 2.22}, "Ti": {"Vzz_1e21_V_per_m2": -3.15, "asymmetry": 0.34, "Vzz_axis": "towards a neighbouring O", "isotope": "49Ti", "quadrupole_coupling_size_MHz": 18.8, "highest_NQR_line_MHz": 3.99}, "Mo": {"Vzz_1e21_V_per_m2": -10.3, "asymmetry": 0.08, "isotope": "95Mo", "quadrupole_coupling_size_MHz": 5.47, "highest_NQR_line_MHz": 1.64}, "O1": {"Vzz_1e21_V_per_m2": 3.39, "asymmetry": 0.09, "isotope": "17O", "quadrupole_coupling_size_MHz": 2.1, "highest_NQR_line_MHz": 0.629}, "O2": {"Vzz_1e21_V_per_m2": 3.22, "asymmetry": 0.95, "isotope": "17O", "quadrupole_coupling_size_MHz": 1.99, "highest_NQR_line_MHz": 0.531}, "O3": {"Vzz_1e21_V_per_m2": 2.7, "asymmetry": 0.68, "isotope": "17O", "quadrupole_coupling_size_MHz": 1.67, "highest_NQR_line_MHz": 0.465}}}, "ground_state": {"method": "r²SCAN+U", "program": "dft", "energy_above_hull_meV_per_atom": 3, "magnetic_order": "antiferromagnetic"}, "notes_on_the_results": {"notes": ["The gradients are those of the magnetic state, whose order, uneven filling of the orbitals or slight distortion can give a site a gradient or an asymmetry that the structure's symmetry forbids. Where it makes a site's atoms differ, the largest is given. Vzz runs from −1.81 to −1.59 at Sr, from −10.3 to −9.9 at Mo and from −3.19 to +3.22 at O2. An NQR line leaves out the hyperfine field of that order, which would split it.", "Where the asymmetry is near 1, Vzz's sign and axis say little.", "The remaining notes are on the crystal's structure and ground state.", "In its magnetic order, a distortion shifts atoms by up to 0.02 Å, which is averaged out in the structure that is given.", "The electrons with a U may settle in several states, and this is the lowest that a search found in this cell."]}, "run_times": {"this_property": ["r²SCAN+U single point with electric field gradients (40 atoms, 96 k-points, spin-polarised): 90 s on 16 vCPUs (AMD EPYC)."]}}